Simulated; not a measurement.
{"formula": "TaS2", "space_group": "P6_3/mmc", "property": "dilute substitutional solute", "of": {"solute": "Zr", "on_the_site_of": "Ta"}, "method": {"name": "r²SCAN+rVV10 supercell, relaxed in a fixed cell and corrected for its strain", "program": "dft", "known_error": "In pure non-magnetic metals, plain r²SCAN missed 22 measured heats of solution by 0.13 eV on average and up to 0.5, 32 changes of volume by 0.6 Å³ and up to 3.8, with transition metals' the worst, and 18 bindings with a vacancy by 0.07 eV and up to 0.2, and all three heats at saturation were 0.3 to 0.7 eV too high; no compound was checked; no magnet was checked in this functional."}, "notes": ["One atom of Zr took the place of one of Ta in a ferromagnetic supercell of 54 atoms that repeats every 10.0 Å, and the atoms were relaxed in the fixed cell.", "The values leave out spin–orbit coupling.", "The remaining notes are on the crystal's structure and ground state.", "The magnetic orders were compared without spin–orbit coupling, which is strong on Ta, and can change which is lowest."], "caution": "Some of these results are doubtful; see the notes after them.", "values": {"replaces": "Ta", "heat_of_solution_from_its_element_eV": -3.91, "chemical_potential_of_the_replaced_atom_for_that_heat_from_its_element_eV": -3.16, "heat_of_solution_at_saturation_eV": 1.01, "change_of_volume_Å3_per_solute_atom": 6.1, "solute_moment_μB": 0.2}, "structure": {"cell": {"a": 3.328, "c": 12.2}, "sites": [["Ta", "2b", 0, 0, 0.25], ["S", "4f", "1/3", "2/3", 0.1226]], "relaxed_in": "r²SCAN+rVV10", "starting_structure": "a measured one from the Crystallography Open Database"}, "ground_state": {"method": "r²SCAN+rVV10", "program": "dft", "energy_above_hull_meV_per_atom": 0, "magnetic_order": "ferromagnetic", "kind_of_order_is_decided_in_this_method": false}, "notes_on_the_results": {"notes": ["Its heat of solution on Ta is −3.91 eV, counted from ω-Zr (space group P6/mmm, lower in r²SCAN+rVV10 than its usual form), so dissolving it gives off heat. That is for the growth of the host that favours the solute most, with a chemical potential, counted from the element at 0 K, of −3.16 eV for Ta, in equilibrium with solid TaS₃ from the Materials Project. At saturation the heat on Ta is 1.01 eV, with chemical potentials, counted from the elements at 0 K, of −4.35 eV for Zr and −2.59 eV for Ta, in equilibrium with solid ZrS₂ from the Materials Project. The higher the heat at saturation, the less dissolves there. The other elements' sites weren't calculated, and may be cheaper.", "Relaxing moves the nearest atoms: 6 S by 0.08 Å outwards. The Zr stays on the site, and as nearest neighbours has 6 S at 2.55 Å. By the cell's stress and the host's bulk modulus, each atom of Zr would swell the crystal by 6.1 Å³, or 31% of a mean atom's volume. The Zr has a moment of 0.20 μB, along the host's. It changes the crystal's net moment by +0.54 μB.", "No site between the atoms was calculated. The cell was relaxed again after the Zr had been pushed 0.3 Å off its place, so that no symmetry could hold it. That relaxation gained 0.04 eV for the lone Zr on Ta, but a later run or check failed there, so the results above leave that out. A lower form may still have been missed. Zero-point motion and the entropy of vibrations are left out.", "The real host may have no moments, and any that they induce on the solute would then be false too.", "The remaining notes are on the crystal's structure and ground state.", "The magnetic order is undecided, since the lowest states are too close to rank with confidence. DFT often gives a metal weak moments that the real one lacks, so this one's may not be real.", "Spin–orbit coupling takes the ground state's largest spin moment from 0.31 to 0.17 μB."]}, "run_times": {"this_property": ["Choice of a supercell: 3 s on 16 vCPUs (AMD EPYC).", "r²SCAN+rVV10 single point, 9 runs (spin-polarised): from 6 s (6 atoms, 1,620 k-points) to 7.8 min (54 atoms, 180 k-points) on 16 vCPUs (AMD EPYC), summing to 16 min.", "r²SCAN+rVV10 relaxation in a fixed cell, 4 runs (54 atoms, 3×3×3 k-mesh, spin-polarised): from 63 s (4 steps) to 7.3 min (9 steps) on 16 vCPUs (AMD EPYC), summing to 13 min.", "Together these used 7.7 vCPU-hours.", "Its runs, timed or not, include those on the perfect crystal, but not any shared ones behind its elements' energies and its competing phases."]}}